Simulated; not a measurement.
{"formula": "Na3PS4", "space_group": "P-42_1c", "property": "the electronic and static permittivities, Born charges and optical vibrations at Γ", "method": {"name": "the dielectric response, starting from the crystal as relaxed in revPBE+D3", "program": "our DFT code", "run_in": "revPBE+D3", "as_run": ["Our DFT code calculated the response to a field and the vibrations at Γ by perturbation theory in revPBE+D3, for the relaxed crystal."], "by_quantity": ["birefringence: revPBE+D3, of the electrons alone, at long wavelengths; in size", "refractive index: revPBE+D3, of the electrons alone, at long wavelengths"], "in_general": "Perturbation theory gives the electronic permittivity and, except in most magnets, the Born charges. Where it can't take the ground state's functional, another stands in. Harmonic vibrations give the ions' part. Against measurements, r²SCAN's electronic permittivity was typically 5% off (HSE06's 2%), at worst 31% high or 66% low, and the top frequency 3%. Across 120 crystals, r²SCAN's static permittivity was typically 4% off below 20, and 21% above. Our DFT code gives the electrons' response and force constants. A repeat uses VASP. Our own scripts take slopes where runs give only forces or Berry phases, impose symmetry and sum rules, find the modes, and apply Gonze and Lee's formulas."}, "notes": ["Our DFT code calculated the response to a field and the vibrations at Γ by perturbation theory in revPBE+D3, for the relaxed crystal."], "values": {"electronic_permittivity": 4.34, "static_permittivity": 8.5, "refractive_index": 2.084, "birefringence": 0.008, "lowest_optical_vibration_at_Γ_in_cm⁻¹": 35, "highest_vibration_at_Γ_without_the_longitudinal_shift_in_cm⁻¹": 554, "highest_vibration_at_Γ_with_the_longitudinal_shift_in_cm⁻¹": 554}, "structure": {"cell": {"a": 6.779, "c": 6.88}, "sites": [["Na", "2a", 0, 0, 0], ["Na", "4d", 0, 0.5, 0.0607], ["P", "2b", 0, 0, 0.5], ["S", "8e", 0.1595, 0.1923, 0.328]], "relaxed_in": "revPBE+D3", "starting_structure": "a measured one from the Crystallography Open Database"}, "notes_on_the_results": {"notes": ["Electronic permittivity ε∞, with the ions held: 4.36 in the plane of a and b and 4.32 along c, with a mean of 4.34. Well below the gap and above the vibrations, the mean gives a refractive index of 2.084, and the birefringence is 0.008, with the lower index for a field along c.", "Born charges in e, as means over directions: Na1 +1.21 (principal values +1.11, +1.11 and +1.42), Na2 +1.17 (principal values +1.06, +1.07 and +1.37), P +2.76, S −1.58 (principal values −2.17, −1.29 and −1.26).", "Static permittivity, with the ions free and the cell held: 8.72 in the plane of a and b and 8.16 along c, with a mean of 8.53. Of the 4.19 that the ions add to the mean, 0.83 comes from the vibration at 112 cm⁻¹ (kinetic energy 53% Na and 41% S), 0.75 from that at 96 cm⁻¹ (56% Na and 36% S) and 0.69 from that at 113 cm⁻¹ (83% Na and 12% S). The polar vibrations' mean frequency, weighted by what each adds and taken over inverse squares, is 132 cm⁻¹. That leaves out those under 96 cm⁻¹, which together add only 0.06.", "Optical vibrations at Γ, without the longitudinal shift, run from 35 to 554 cm⁻¹, and number 45. The lowest one's kinetic energy is 67% Na and 32% S, and the highest one's 65% P and 34% S. With the field that a long polar wave brings, the highest frequency in any direction is 554 cm⁻¹."]}, "run_times": {"this_calculation": ["Our DFT code, revPBE+D3 DFPT Γ-point phonons, permittivity and Born charges with their ground state (16 atoms, 48 k-points, further k-points of its own for the field's response): 67 s on 16 vCPUs (Intel Xeon)."]}}